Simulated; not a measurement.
{"formula": "C12H6N4", "space_group": "C2/c", "property": "spin–orbit splittings at the band edges", "method": {"name": "r²SCAN with spin–orbit coupling", "program": "dft", "known_error": "In our tests on 11 semiconductors with no atom heavier than tellurium, r²SCAN's split-off energies were typically 5% under the measured ones (in Carrier and Wei, arXiv:cond-mat/0403409), while its gaps are usually too narrow, and its spin splittings have had only one test against measurement (Sakano et al., arXiv:1205.3005)."}, "notes": ["The bands, and so the gap, were made self-consistent with spin–orbit coupling, with no atom moved.", "The crystal has an inversion, which with time reversal keeps every level twofold, so no band's spins are split.", "Coordinates of k are in the reciprocal axes of the conventional cell.", "The remaining notes are on the crystal's structure and ground state.", "In a crystal of molecules, the gap in r²SCAN+rVV10 was typically 35 to 45% narrower than by G₀W₀ in our tests."], "values": {"r²SCAN_gap_without_the_coupling_eV": 4.29, "r²SCAN_gap_with_the_coupling_eV": 4.29, "valence_top_at": "zone-boundary point k = (0.5, 0.5, 0)", "conduction_bottom_at": "zone-boundary point k = (1, 0, 0)", "valence_spin_splitting_meV": 0, "valence_spin_splitting_coefficient_α_eV_Å": 0, "conduction_spin_splitting_meV": 0, "conduction_spin_splitting_coefficient_α_eV_Å": 0}, "structure": {"cell": {"a": 17.972, "b": 7.2, "c": 7.303, "beta": 99.64}, "sites": [["C", "8f", 0.0002, 0.1926, 0.4959], ["C", "8f", 0.0643, 0.0959, 0.0802], ["C", "8f", 0.0647, 0.0971, 0.5762], ["C", "8f", 0.1201, 0.3782, 0.7441], ["C", "8f", 0.1364, 0.2061, 0.6523], ["C", "8f", 0.1902, 0.0951, 0.7793], ["H", "8f", 0, 0.3426, 0.49], ["H", "8f", 0.1136, 0.1734, 0.1438], ["H", "8f", 0.1647, 0.2479, 0.5362], ["N", "8f", 0.1065, 0.4859, 0.3147], ["N", "8f", 0.2311, -0.0012, 0.3765]], "relaxed_in": "r²SCAN+rVV10", "starting_structure": "a measured one from the Crystallography Open Database"}, "ground_state": {"method": "r²SCAN+rVV10", "program": "dft", "energy_above_hull_meV_per_atom": 369, "magnetic_order": "none"}, "notes_on_the_results": {"notes": ["Without the coupling, neither edge is a threefold level that lies clear of the other bands, so no split-off energy is given.", "The remaining notes are on the crystal's structure and ground state.", "Its volume ends 7% smaller than in the measured structure from which it began. The calculation leaves out thermal and zero-point expansion."]}, "run_times": {"this_property": ["r²SCAN single point, 2 runs (44 atoms): 7 s (30 k-points) and 14 s (90 k-points) on 16 vCPUs (Intel Xeon).", "r²SCAN single point with band energies, 2 runs (44 atoms, 30 k-points): 8 s (bands at 23 k-points) and 16 s (bands at 66 k-points) on 16 vCPUs (Intel Xeon).", "r²SCAN+SOC single point with band energies (44 atoms, 30 k-points, with a search for the band edges over many further k-points): 22 s on 16 vCPUs (Intel Xeon).", "Together these used 18 vCPU-minutes."]}}